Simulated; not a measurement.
{"material": "amorphous Zr₀.₉Al₀.₁O₁.₆₇N₀.₁₉ on Si", "family": "amorphous insulators on silicon, germanium and other cubic channels", "design": {"channel": "Si", "host": "Zr", "guest": "Al", "share": 0.1, "nitrogen": 0.1}, "what": "one periodic stack of amorphous Zr₀.₉Al₀.₁O₁.₆₇N₀.₁₉ and Si(001), with two interfaces", "formula": "Al4Zr36N10O79Si88", "method": "A stack is periodic, with two abrupt interfaces on Si(001), and has no native oxide, interlayer, hydrogen or fixed charge. The insulator has just enough extra anions to take the electrons of the faces' cut bonds. The insulator was melted and quenched between the faces by the learned potential PET-MAD, with every mass set to 25 u, under restraints that keep the channel whole, its back bonds free of anions, the anions apart and the film unpolarised. Then r²SCAN relaxed it for up to about eight steps at one k-point, with the channel's inner planes held, and lined up the two sides by the potentials at their atoms. The insulator's edges are medians over 6 cells of the glass alone, which PET-MAD quenched and r²SCAN relaxed. They are from PBE0 with 1/ε∞ of exact exchange, in one snapshot of PET-MAD's zero-point and 300 K vibrations. The channel's edges are HSE06's at r²SCAN's lattice, with the valence edge raised as spin–orbit coupling raises r²SCAN's. The code is our DFT code, but for the channel's lattice and spin–orbit shift and the glass's ε∞, which are VASP's.", "check_against_measurements": {"summary": "This method failed its check, against internal photoemission from one group on 12 channels and photoemission from seven groups on silicon. Between channels, a change in the insulator's conduction edge over the channel's valence edge was 0.68 eV off (root mean square), where 0.5 was allowed and predicting no change gives 0.70. A change of insulator was 0.69 eV off for electrons, against 0.64, and 0.87 for holes, against 0.92. Without silica, both were about twice as far off as predicting no change. Against internal photoemission, the conduction edges of insulators other than silica lay 0.5 eV too low on silicon, on average, and 0.5 eV too high on germanium. Barriers for holes were 0.7 eV too high on average, and Al₂O₃'s and HfO₂'s on silicon 0.9 to 2.3 eV too high. Nine of the alloy channels weren't compared, SiGe among them. The channel's gap, which the barrier for electrons subtracts, is unchecked, as are the density, the permittivity and the bonds.", "properties": {}}, "caveats": ["The potential feels no long-range field, and it sets where the ions near the interface end up, and so the interface's dipole. Melting eight pairs again in r²SCAN moved their mean barriers by up to 0.7 eV, and the standard errors leave that out.", "A stack has a gap if r²SCAN gives it over 0.3 eV at its one k-point. The others are averaged in, and the mean is unsound if they are the majority.", "By our own rule, a cell is partly crystallised if its cations' strongest Bragg peak is over half a perfect crystal's. Glassy ones have 0.15 to 0.4 of it, and some lie between.", "The hybrid's gaps of these glasses can miss those of real films by about 2 eV either way. Silica's is 9.9 eV against a measured 8.9 (Afanas'ev and Stesmans, 2000)."], "why_null": "On silicon, melts by this potential put the conduction edges of Al₂O₃, AlN and ZrO₂ 0.9 to 1.7 eV below those from internal photoemission, so such melts' barriers are left null where the cations are mostly Al or mostly Zr.", "against_photoemission": "This very pair wasn't compared. In the check's ZrO₂ on Si, the insulator's conduction edge over the channel's valence edge is 0.57 eV below the median of 3 series of measurements (whose values span 1.0 eV), and the barrier for holes is 0.30 eV above the median of 3 series of measurements (whose values span 0.6 eV). Nitrogen moves the valence edge, and this design may miss by another amount.", "this_stack": {"electron_barrier_ev": null, "hole_barrier_ev": null, "r2scan_gap_at_one_k_point_ev": 0.678}, "mean_of_all_stacks": {"electron_barrier_ev": null, "hole_barrier_ev": null, "percent_with_a_gap": 70.0}, "partly_crystallised": false, "strongest_bragg_peak_of_the_cations": 0.306, "mean_atom_of_the_channel_faces": {"bonds_to_insulator_anions": 1.938, "bonds_to_insulator_cations": 0.0, "bonds_along_the_face": 0.0, "share_with_under_four_bonds": 0.062}, "largest_force_left_ev_angstrom": 0.142, "quench_ps": 13.8, "structure_from_learned_potential": {"lattice_angstrom": [[10.88, 0.0, 0.0], [0.0, 10.88, 0.0], [0.0, 0.0, 30.117]], "sites_fractional": [["Si", 0.0254, 0.0355, 0.4432], ["Si", 0.2305, 0.2357, 0.4574], ["Si", 0.0371, 0.5457, 0.4623], ["Si", 0.2386, 0.7388, 0.4541], ["Si", 0.5498, 0.0334, 0.4522], ["Si", 0.7359, 0.227, 0.4558], ["Si", 0.5202, 0.5163, 0.4524], ["Si", 0.7303, 0.7225, 0.4525], ["Si", 0.1281, 0.3871, 0.4131], ["Si", 0.3812, 0.1282, 0.4131], ["Si", 0.1345, 0.8793, 0.4062], ["Si", 0.3742, 0.6242, 0.4079], ["Si", 0.6281, 0.3698, 0.4091], ["Si", 0.8746, 0.1376, 0.4032], ["Si", 0.6304, 0.8736, 0.4085], ["Si", 0.8829, 0.6229, 0.4104], ["Si", 0.0051, 0.2631, 0.3622], ["Si", 0.2593, 0.0042, 0.3626], ["Si", 0.0014, 0.753, 0.363], ["Si", 0.2517, 0.4995, 0.3625], ["Si", 0.5004, 0.2516, 0.3631], ["Si", 0.7531, 0.0014, 0.3615], ["Si", 0.4982, 0.7526, 0.3627], ["Si", 0.7547, 0.4975, 0.3636], ["Si", 0.125, 0.125, 0.3161], ["Si", 0.375, 0.375, 0.3161], ["Si", 0.125, 0.625, 0.3161], ["Si", 0.375, 0.875, 0.3161], ["Si", 0.625, 0.125, 0.3161], ["Si", 0.875, 0.375, 0.3161], ["Si", 0.625, 0.625, 0.3161], ["Si", 0.875, 0.875, 0.3161], ["Si", 0.0, 0.0, 0.2709], ["Si", 0.25, 0.25, 0.2709], ["Si", 0.0, 0.5, 0.2709], ["Si", 0.25, 0.75, 0.2709], ["Si", 0.5, 0.0, 0.2709], ["Si", 0.75, 0.25, 0.2709], ["Si", 0.5, 0.5, 0.2709], ["Si", 0.75, 0.75, 0.2709], ["Si", 0.125, 0.375, 0.2258], ["Si", 0.375, 0.125, 0.2258], ["Si", 0.125, 0.875, 0.2258], ["Si", 0.375, 0.625, 0.2258], ["Si", 0.625, 0.375, 0.2258], ["Si", 0.875, 0.125, 0.2258], ["Si", 0.625, 0.875, 0.2258], ["Si", 0.875, 0.625, 0.2258], ["Si", 0.0, 0.25, 0.1806], ["Si", 0.25, 0.0, 0.1806], ["Si", 0.0, 0.75, 0.1806], ["Si", 0.25, 0.5, 0.1806], ["Si", 0.5, 0.25, 0.1806], ["Si", 0.75, 0.0, 0.1806], ["Si", 0.5, 0.75, 0.1806], ["Si", 0.75, 0.5, 0.1806], ["Si", 0.125, 0.125, 0.1355], ["Si", 0.375, 0.375, 0.1355], ["Si", 0.125, 0.625, 0.1355], ["Si", 0.375, 0.875, 0.1355], ["Si", 0.625, 0.125, 0.1355], ["Si", 0.875, 0.375, 0.1355], ["Si", 0.625, 0.625, 0.1355], ["Si", 0.875, 0.875, 0.1355], ["Si", 0.9988, 0.9971, 0.0882], ["Si", 0.2563, 0.2445, 0.0893], ["Si", 0.0001, 0.499, 0.0878], ["Si", 0.2464, 0.7476, 0.0881], ["Si", 0.5039, 0.9948, 0.0879], ["Si", 0.7508, 0.2455, 0.0887], ["Si", 0.494, 0.5034, 0.092], ["Si", 0.754, 0.7449, 0.0907], ["Si", 0.1258, 0.3655, 0.0449], ["Si", 0.3823, 0.1197, 0.0411], ["Si", 0.1209, 0.8673, 0.0409], ["Si", 0.3615, 0.6116, 0.0432], ["Si", 0.612, 0.3717, 0.0495], ["Si", 0.8709, 0.1164, 0.0406], ["Si", 0.6258, 0.8574, 0.0438], ["Si", 0.8739, 0.6261, 0.0413], ["Si", 0.0279, 0.2181, 0.9993], ["Si", 0.2357, 0.0084, 0.9985], ["Si", 0.9781, 0.7653, 0.9904], ["Si", 0.2624, 0.4624, 0.9949], ["Si", 0.481, 0.275, 0.9964], ["Si", 0.7643, 0.9629, 0.9976], ["Si", 0.5085, 0.7109, 0.0008], ["Si", 0.7192, 0.5102, 0.0059], ["N", 0.1325, 0.6571, 0.4839], ["O", 0.7096, 0.6809, 0.8519], ["O", 0.4916, 0.4525, 0.6095], ["Zr", 0.8916, 0.2694, 0.6144], ["O", 0.5372, 0.9321, 0.5398], ["O", 0.2617, 0.5173, 0.569], ["O", 0.9493, 0.7403, 0.572], ["O", 0.964, 0.8781, 0.7494], ["Zr", 0.6672, 0.0419, 0.8926], ["O", 0.1883, 0.0714, 0.6263], ["O", 0.1546, 0.1673, 0.8892], ["O", 0.6372, 0.5362, 0.7785], ["Zr", 0.3202, 0.6548, 0.8154], ["O", 0.1482, 0.2685, 0.7991], ["Zr", 0.9694, 0.4982, 0.6832], ["O", 0.1231, 0.1304, 0.4701], ["O", 0.8169, 0.3479, 0.7853], ["O", 0.1965, 0.5081, 0.9479], ["N", 0.6445, 0.1202, 0.4838], ["O", 0.2412, 0.7053, 0.8787], ["O", 0.0586, 0.3456, 0.646], ["O", 0.4598, 0.7807, 0.7828], ["O", 0.7216, 0.8088, 0.7728], ["O", 0.7625, 0.9205, 0.5764], ["O", 0.7745, 0.903, 0.6726], ["Zr", 0.5094, 0.6308, 0.642], ["O", 0.9918, 0.2804, 0.9525], ["Zr", 0.8958, 0.886, 0.5334], ["O", 0.7871, 0.916, 0.8682], ["O", 0.6832, 0.7099, 0.6099], ["O", 0.0016, 0.2566, 0.5563], ["Zr", 0.2508, 0.1111, 0.8326], ["O", 0.0903, 0.6303, 0.7168], ["O", 0.6762, 0.9976, 0.9564], ["O", 0.2662, 0.2774, 0.5088], ["O", 0.8735, 0.6033, 0.7709], ["O", 0.3258, 0.6035, 0.6608], ["Zr", 0.6371, 0.3609, 0.6491], ["Zr", 0.1785, 0.7256, 0.6657], ["O", 0.8249, 0.4087, 0.5781], ["Zr", 0.7074, 0.6562, 0.7313], ["O", 0.8248, 0.3807, 0.6663], ["O", 0.2908, 0.0312, 0.5438], ["Al", 0.1121, 0.9328, 0.6087], ["O", 0.5241, 0.9222, 0.8809], ["O", 0.3526, 0.4461, 0.8692], ["O", 0.7835, 0.7757, 0.4981], ["Zr", 0.8477, 0.7663, 0.6301], ["O", 0.5982, 0.5907, 0.9855], ["Zr", 0.85, 0.9549, 0.8013], ["O", 0.8818, 0.8792, 0.9777], ["O", 0.8538, 0.3637, 0.8699], ["Zr", 0.9482, 0.229, 0.7705], ["O", 0.3113, 0.0592, 0.7714], ["Zr", 0.3587, 0.9034, 0.7456], ["O", 0.4668, 0.751, 0.5897], ["O", 0.0359, 0.9974, 0.5633], ["Zr", 0.0382, 0.7111, 0.7808], ["Zr", 0.5182, 0.421, 0.7416], ["O", 0.0236, 0.3854, 0.7346], ["O", 0.0111, 0.7141, 0.9389], ["Zr", 0.7284, 0.3158, 0.9195], ["O", 0.3614, 0.5063, 0.77], ["Zr", 0.1687, 0.1576, 0.5583], ["O", 0.4963, 0.2256, 0.5621], ["Zr", 0.1425, 0.1954, 0.6738], ["O", 0.63, 0.4577, 0.8791], ["Al", 0.9041, 0.3722, 0.5301], ["O", 0.2525, 0.3483, 0.6969], ["O", 0.8438, 0.6445, 0.6808], ["Zr", 0.9239, 0.9996, 0.6999], ["Zr", 0.5967, 0.63, 0.9086], ["O", 0.5692, 0.9675, 0.6228], ["Zr", 0.4999, 0.3345, 0.8493], ["N", 0.3574, 0.3501, 0.9719], ["O", 0.4663, 0.7381, 0.949], ["O", 0.4723, 0.6984, 0.862], ["O", 0.9651, 0.8148, 0.8313], ["O", 0.9375, 0.9743, 0.4794], ["Zr", 0.2298, 0.4492, 0.6342], ["O", 0.6208, 0.2139, 0.8741], ["O", 0.9494, 0.1157, 0.826], ["Zr", 0.3963, 0.3787, 0.5519], ["O", 0.2907, 0.9409, 0.9544], ["Zr", 0.1855, 0.4224, 0.7669], ["O", 0.6556, 0.0134, 0.8115], ["O", 0.28, 0.8656, 0.6889], ["N", 0.2019, 0.7927, 0.5912], ["O", 0.9928, 0.4943, 0.5113], ["O", 0.8174, 0.3066, 0.4893], ["Zr", 0.3545, 0.8642, 0.5506], ["Al", 0.6079, 0.9185, 0.677], ["Zr", 0.1176, 0.6405, 0.5615], ["O", 0.2249, 0.7821, 0.778], ["O", 0.1332, 0.1142, 0.9856], ["O", 0.0976, 0.3937, 0.8822], ["O", 0.0676, 0.1197, 0.7268], ["Zr", 0.7955, 0.499, 0.8231], ["O", 0.2789, 0.9467, 0.8551], ["Zr", 0.3565, 0.8469, 0.9025], ["O", 0.9289, 0.5917, 0.8666], ["Zr", 0.9807, 0.2317, 0.8863], ["O", 0.9644, 0.1238, 0.6508], ["N", 0.0812, 0.5763, 0.6298], ["Zr", 0.8657, 0.7554, 0.891], ["Zr", 0.1063, 0.5762, 0.8896], ["O", 0.2603, 0.2897, 0.5976], ["O", 0.3721, 0.2079, 0.8688], ["O", 0.3288, 0.8018, 0.4908], ["N", 0.8174, 0.0962, 0.746], ["Zr", 0.6125, 0.0955, 0.5666], ["O", 0.5338, 0.9947, 0.7221], ["N", 0.6048, 0.5214, 0.6883], ["Zr", 0.621, 0.1431, 0.7525], ["O", 0.4666, 0.458, 0.4983], ["O", 0.022, 0.8622, 0.6527], ["Al", 0.6079, 0.8406, 0.5839], ["O", 0.7723, 0.4547, 0.96], ["O", 0.5854, 0.2517, 0.9586], ["Zr", 0.5978, 0.8226, 0.8245], ["O", 0.8231, 0.1527, 0.9119], ["N", 0.579, 0.2676, 0.7006], ["O", 0.5718, 0.7621, 0.6898], ["N", 0.1439, 0.5659, 0.8117], ["O", 0.7167, 0.1975, 0.6102], ["O", 0.7319, 0.7218, 0.9336], ["N", 0.5277, 0.281, 0.7877], ["Zr", 0.2586, 0.3284, 0.9084], ["O", 0.6232, 0.6216, 0.4645]]}, "structure_after_r2scan": {"lattice_angstrom": [[10.88, 0.0, 0.0], [0.0, 10.88, 0.0], [0.0, 0.0, 30.117]], "sites_fractional": [["Si", 0.0234, 0.0364, 0.4432], ["Si", 0.2306, 0.235, 0.4561], ["Si", 0.0378, 0.5465, 0.4616], ["Si", 0.2383, 0.7405, 0.453], ["Si", 0.5528, 0.0364, 0.4513], ["Si", 0.7382, 0.2314, 0.4549], ["Si", 0.5209, 0.5184, 0.4512], ["Si", 0.7309, 0.7221, 0.4518], ["Si", 0.1287, 0.3876, 0.4131], ["Si", 0.3811, 0.1278, 0.4124], ["Si", 0.1325, 0.8804, 0.4066], ["Si", 0.3738, 0.6249, 0.4078], ["Si", 0.6277, 0.3714, 0.4087], ["Si", 0.8759, 0.1397, 0.4029], ["Si", 0.6309, 0.8735, 0.4085], ["Si", 0.8831, 0.6225, 0.4103], ["Si", 0.0059, 0.2637, 0.3617], ["Si", 0.2581, 0.0034, 0.3622], ["Si", 0.0013, 0.7528, 0.3628], ["Si", 0.2521, 0.4999, 0.3621], ["Si", 0.5012, 0.2523, 0.3626], ["Si", 0.7536, 0.0028, 0.3614], ["Si", 0.4984, 0.7529, 0.3624], ["Si", 0.7548, 0.4981, 0.3631], ["Si", 0.125, 0.125, 0.3161], ["Si", 0.375, 0.375, 0.3161], ["Si", 0.125, 0.625, 0.3161], ["Si", 0.375, 0.875, 0.3161], ["Si", 0.625, 0.125, 0.3161], ["Si", 0.875, 0.375, 0.3161], ["Si", 0.625, 0.625, 0.3161], ["Si", 0.875, 0.875, 0.3161], ["Si", 0.0, 0.0, 0.2709], ["Si", 0.25, 0.25, 0.2709], ["Si", 0.0, 0.5, 0.2709], ["Si", 0.25, 0.75, 0.2709], ["Si", 0.5, 0.0, 0.2709], ["Si", 0.75, 0.25, 0.2709], ["Si", 0.5, 0.5, 0.2709], ["Si", 0.75, 0.75, 0.2709], ["Si", 0.125, 0.375, 0.2258], ["Si", 0.375, 0.125, 0.2258], ["Si", 0.125, 0.875, 0.2258], ["Si", 0.375, 0.625, 0.2258], ["Si", 0.625, 0.375, 0.2258], ["Si", 0.875, 0.125, 0.2258], ["Si", 0.625, 0.875, 0.2258], ["Si", 0.875, 0.625, 0.2258], ["Si", 0.0, 0.25, 0.1806], ["Si", 0.25, 0.0, 0.1806], ["Si", 0.0, 0.75, 0.1806], ["Si", 0.25, 0.5, 0.1806], ["Si", 0.5, 0.25, 0.1806], ["Si", 0.75, 0.0, 0.1806], ["Si", 0.5, 0.75, 0.1806], ["Si", 0.75, 0.5, 0.1806], ["Si", 0.125, 0.125, 0.1355], ["Si", 0.375, 0.375, 0.1355], ["Si", 0.125, 0.625, 0.1355], ["Si", 0.375, 0.875, 0.1355], ["Si", 0.625, 0.125, 0.1355], ["Si", 0.875, 0.375, 0.1355], ["Si", 0.625, 0.625, 0.1355], ["Si", 0.875, 0.875, 0.1355], ["Si", 0.9978, 0.9977, 0.0881], ["Si", 0.2554, 0.2462, 0.0892], ["Si", 0.9997, 0.4995, 0.088], ["Si", 0.246, 0.7486, 0.0885], ["Si", 0.5023, 0.9969, 0.0882], ["Si", 0.7498, 0.2471, 0.089], ["Si", 0.4943, 0.5039, 0.0919], ["Si", 0.7525, 0.7468, 0.0906], ["Si", 0.1248, 0.3679, 0.0443], ["Si", 0.382, 0.1224, 0.0409], ["Si", 0.1209, 0.8684, 0.0409], ["Si", 0.3615, 0.6141, 0.0433], ["Si", 0.6123, 0.3729, 0.0491], ["Si", 0.8692, 0.1191, 0.0406], ["Si", 0.6238, 0.8615, 0.0439], ["Si", 0.8739, 0.6273, 0.0414], ["Si", 0.0266, 0.2193, 0.9992], ["Si", 0.2346, 0.011, 0.9992], ["Si", 0.9761, 0.7684, 0.9913], ["Si", 0.2632, 0.4648, 0.9953], ["Si", 0.4811, 0.2767, 0.9963], ["Si", 0.7625, 0.9661, 0.9979], ["Si", 0.5083, 0.7151, 0.0015], ["Si", 0.7186, 0.5134, 0.0062], ["N", 0.131, 0.6607, 0.4831], ["O", 0.7102, 0.6825, 0.8514], ["O", 0.4929, 0.4562, 0.6082], ["Zr", 0.8944, 0.2708, 0.6134], ["O", 0.5409, 0.9346, 0.538], ["O", 0.264, 0.5187, 0.5677], ["O", 0.9524, 0.7409, 0.5718], ["O", 0.9666, 0.8841, 0.7487], ["Zr", 0.6647, 0.0485, 0.8922], ["O", 0.1899, 0.0721, 0.6245], ["O", 0.1537, 0.1752, 0.8893], ["O", 0.6409, 0.5404, 0.7764], ["Zr", 0.3231, 0.6578, 0.8157], ["O", 0.1486, 0.2777, 0.7971], ["Zr", 0.9711, 0.5009, 0.6811], ["O", 0.1228, 0.1306, 0.4703], ["O", 0.8262, 0.3554, 0.7855], ["O", 0.1982, 0.5123, 0.9483], ["N", 0.6472, 0.1228, 0.483], ["O", 0.243, 0.7101, 0.8788], ["O", 0.0612, 0.3477, 0.6447], ["O", 0.4622, 0.7847, 0.7826], ["O", 0.7232, 0.8145, 0.7724], ["O", 0.7675, 0.9205, 0.5757], ["O", 0.7754, 0.9064, 0.6723], ["Zr", 0.5115, 0.6344, 0.6398], ["O", 0.9888, 0.2813, 0.9523], ["Zr", 0.8982, 0.8851, 0.5316], ["O", 0.78, 0.9176, 0.8661], ["O", 0.6846, 0.7138, 0.6097], ["O", 0.001, 0.2572, 0.5552], ["Zr", 0.244, 0.1165, 0.8316], ["O", 0.0964, 0.6296, 0.7167], ["O", 0.6784, 0.0001, 0.9555], ["O", 0.268, 0.2772, 0.5074], ["O", 0.8756, 0.6117, 0.7708], ["O", 0.3283, 0.6077, 0.6589], ["Zr", 0.6401, 0.3644, 0.6467], ["Zr", 0.1817, 0.7268, 0.6644], ["O", 0.8288, 0.4129, 0.5781], ["Zr", 0.7096, 0.6624, 0.73], ["O", 0.8272, 0.3821, 0.6652], ["O", 0.2952, 0.0332, 0.5431], ["Al", 0.114, 0.9336, 0.6072], ["O", 0.5216, 0.9301, 0.8794], ["O", 0.3537, 0.4548, 0.8687], ["O", 0.7861, 0.7739, 0.4976], ["Zr", 0.8498, 0.7706, 0.6287], ["O", 0.5987, 0.5958, 0.986], ["Zr", 0.8505, 0.9611, 0.8002], ["O", 0.8805, 0.8825, 0.979], ["O", 0.853, 0.3735, 0.8705], ["Zr", 0.9529, 0.2345, 0.7691], ["O", 0.3133, 0.0609, 0.7719], ["Zr", 0.3602, 0.9062, 0.7452], ["O", 0.4704, 0.7546, 0.5882], ["O", 0.0402, 0.997, 0.5612], ["Zr", 0.0417, 0.7181, 0.7806], ["Zr", 0.5219, 0.4256, 0.7393], ["O", 0.0251, 0.3895, 0.7326], ["O", 0.0094, 0.7188, 0.9393], ["Zr", 0.7243, 0.3222, 0.9187], ["O", 0.365, 0.5099, 0.7697], ["Zr", 0.1692, 0.1568, 0.5558], ["O", 0.4972, 0.2281, 0.5628], ["Zr", 0.1468, 0.1965, 0.6718], ["O", 0.6252, 0.462, 0.8799], ["Al", 0.9053, 0.3751, 0.5296], ["O", 0.2564, 0.3536, 0.6947], ["O", 0.8464, 0.6484, 0.6799], ["Zr", 0.9258, 0.0028, 0.6988], ["Zr", 0.5953, 0.6345, 0.9091], ["O", 0.5722, 0.97, 0.6212], ["Zr", 0.4986, 0.3402, 0.8469], ["N", 0.3584, 0.3541, 0.972], ["O", 0.4666, 0.7438, 0.9494], ["O", 0.4739, 0.7053, 0.8622], ["O", 0.9655, 0.8225, 0.8306], ["O", 0.9292, 0.9842, 0.4795], ["Zr", 0.2324, 0.4499, 0.6326], ["O", 0.6162, 0.2198, 0.8727], ["O", 0.9557, 0.1204, 0.8249], ["Zr", 0.3966, 0.3799, 0.5501], ["O", 0.2917, 0.9453, 0.9549], ["Zr", 0.1859, 0.4324, 0.7646], ["O", 0.6563, 0.0204, 0.81], ["O", 0.2799, 0.8677, 0.6888], ["N", 0.2045, 0.7939, 0.5902], ["O", 0.9958, 0.4963, 0.5114], ["O", 0.8159, 0.3122, 0.4892], ["Zr", 0.3573, 0.8659, 0.5493], ["Al", 0.6088, 0.9215, 0.6755], ["Zr", 0.1193, 0.6415, 0.5596], ["O", 0.2272, 0.7862, 0.7782], ["O", 0.1312, 0.1154, 0.9856], ["O", 0.0993, 0.4004, 0.8825], ["O", 0.0706, 0.1232, 0.7249], ["Zr", 0.7993, 0.507, 0.8224], ["O", 0.2737, 0.955, 0.8566], ["Zr", 0.3563, 0.8536, 0.9023], ["O", 0.9327, 0.5996, 0.8657], ["Zr", 0.9795, 0.2398, 0.8862], ["O", 0.9682, 0.1257, 0.6494], ["N", 0.0835, 0.5782, 0.6289], ["Zr", 0.8653, 0.7609, 0.8901], ["Zr", 0.1086, 0.5826, 0.8907], ["O", 0.2595, 0.2905, 0.5959], ["O", 0.3683, 0.216, 0.8654], ["O", 0.3284, 0.8044, 0.4899], ["N", 0.82, 0.1013, 0.7451], ["Zr", 0.6145, 0.0993, 0.564], ["O", 0.5347, 0.9991, 0.7203], ["N", 0.6085, 0.5248, 0.6864], ["Zr", 0.6226, 0.1458, 0.7513], ["O", 0.4673, 0.459, 0.4972], ["O", 0.0232, 0.8651, 0.6514], ["Al", 0.612, 0.8441, 0.5822], ["O", 0.7703, 0.4574, 0.9601], ["O", 0.5841, 0.251, 0.9578], ["Zr", 0.6001, 0.828, 0.8244], ["O", 0.8199, 0.1588, 0.9092], ["N", 0.5832, 0.2725, 0.6987], ["O", 0.5717, 0.7655, 0.689], ["N", 0.1459, 0.5716, 0.8117], ["O", 0.72, 0.1989, 0.608], ["O", 0.7321, 0.7266, 0.9327], ["N", 0.5322, 0.286, 0.7853], ["Zr", 0.2603, 0.3348, 0.9079], ["O", 0.6225, 0.6235, 0.4649]]}, "definitions": "The barrier for holes is the channel's valence edge less the insulator's, and that for electrons is the insulator's conduction edge less the channel's. By our own rule, the glass's valence edge passes over one filled level for every 20 anions, which in oxides usually puts it 0.2 to 0.7 eV under the highest, and with nitrogen can put it further. Its conduction edge passes over up to as many empty levels that are spread over fewer than ten atoms.", "run_times": ["r²SCAN and HSE06 on the channel's crystal in our DFT code (8 atoms): 26 s on 16 vCPUs (Intel Xeon).", "melt, quench and vibrations of the glass with PET-MAD, 6 runs (103 atoms): 1,138 to 2,050 s each on 4 vCPUs (AMD EPYC, Intel Xeon).", "r²SCAN relaxation of the glass in our DFT code, 6 runs (103 atoms): 181 to 484 s each on 16 vCPUs (AMD EPYC, Intel Xeon).", "levels of the glass in our DFT code, once with HSE06 and twice with dielectric-dependent PBE0, 6 runs (103 atoms): 314 to 489 s each on 16 vCPUs (Intel Xeon).", "melt and quench of the insulator on the channel with PET-MAD, 10 runs (217 atoms): 879 to 1,432 s each on 16 vCPUs (AMD EPYC).", "r²SCAN relaxation of the stack in our DFT code, 10 runs (217 atoms): 116 to 208 s each on 16 vCPUs (AMD EPYC, Intel Xeon)."]}